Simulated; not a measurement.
{"formula": "ZnHf(SO4)3", "space_group": "R3c", "property": "surface energy and band edges", "of": {"face": "(1 1 -2 6)", "terminations": ["half a plane of O, with O (out of 3 O) at 0.74 Å, half a plane of O at 1.04 Å, O at 1.17 Å, SO3 (out of S2O3) at 1.36 Å, Zn2SO2 (out of Zn2SO3) at 1.71 Å, SO3 at 2.12 Å, 2 Hf at 2.33 Å, S2O2 (out of S2O3) at 2.53 Å and 2 O at 2.83 Å beneath it as cut", "O (out of S2O3), with O (out of Zn2SO3) at 0.66 Å, S (out of S2O3) at 1.12 Å, half a plane of O at 1.50 Å, 2 O (out of 3 O) at 1.74 Å, 3 O at 2.18 Å, O at 2.40 Å, half a plane of O at 2.55 Å and S2O3 at 2.83 Å beneath it as cut"]}, "method": {"name": "r²SCAN on a slab", "program": "dft"}, "notes": ["The cut isn't flat, but goes round some atoms.", "The cut breaks 3.5 Hf–O (2.05 to 2.07 Å) and 3.5 Zn–O (2.05 Å) bonds per nm², for the two new faces together.", "The slab's two sides differ, so its energy and stress are their means, and any pair of numbers is in the order of the terminations.", "The slab is bare and stoichiometric. A learned potential (PET-OMat) chose its cut.", "The values leave out spin–orbit coupling.", "The remaining notes are on the crystal's structure and ground state.", "The gap in r²SCAN is typically 20 to 30% too narrow, by our tests."], "caution": "Some of these results are doubtful; see the notes after them.", "structure": {"cell": {"a": 8.683, "c": 22.781}, "sites": [["Zn", "6a", 0, 0, 0.0016], ["Hf", "6a", 0, 0, 0.2086], ["S", "18b", 0.0095, 0.2933, 0.1023], ["O", "18b", 0.0334, 0.2084, 0.7596], ["O", "18b", 0.0443, 0.2155, 0.0513], ["O", "18b", 0.1573, 0.4615, 0.8216], ["O", "18b", 0.1545, 0.47, 0.1139]], "relaxed_in": "r²SCAN", "starting_structure": "a calculated one from the Materials Project", "slab": {"atoms": 204, "thickness_A": 17.1, "surface_cell": {"a": 12.58, "b": 15.04, "gamma": 113.5}}}, "values": {"mean_surface_energy_J_per_m2": null, "ionisation_energy_eV": null, "electron_affinity_eV": null}, "ground_state": {"method": "r²SCAN", "program": "dft", "energy_above_hull_meV_per_atom": 0, "magnetic_order": "none"}, "notes_on_the_results": {"notes": ["As cut, the slab has an electric field inside, from a polar cut or from charge that passes between its sides, and it wasn't relaxed. Another termination of this face needn't have one. Such a field tilts a slab's levels, and makes its energy depend on its thickness. So its figures are unreliable, and none is given as a value."], "on_the_method": {"known_error": "None applies, since it gives no value."}}, "run_times": {"this_property": ["The learned potential PET-OMat, first guess at the structure, which DFT may not use (34 atoms): 17 s on 4 vCPUs (AMD EPYC).", "The learned potential PET-OMat, screening and relaxations of candidate slabs, 8 runs: from 12 s (at most 128 atoms) to 15 min (at most 200 atoms, 6 faces) on 16 vCPUs (AMD EPYC), summing to 56 min.", "r²SCAN single point, 17 runs: from 40 s (102 atoms, 2 k-points, cell with vacuum) to 22 min (204 atoms, 20 k-points, cell with vacuum) on 16 vCPUs, summing to 93 min.", "r²SCAN single point, 5 runs (34 atoms): from 55 s to 1.8 min (both of those: 36 k-points) on 4 vCPUs (Intel Xeon), summing to 6.6 min.", "r²SCAN single point (238 atoms, 21 k-points, cell with vacuum): 18 min on 32 vCPUs (Intel Xeon).", "r²SCAN relaxation in a fixed cell, 4 runs (cell with vacuum): from 2.5 min (170 atoms, 4 k-points, 8 steps) to 7.8 min (170 atoms, 2 k-points, 11 steps) on 16 vCPUs, summing to 18 min.", "r²SCAN single point with band energies, 2 runs (cell with vacuum): 6.7 min (170 atoms, 6 k-points, bands at 14 k-points) and 11 min (238 atoms, 3 k-points, bands at 10 k-points) on 16 vCPUs (Intel Xeon).", "r²SCAN single point with band energies (34 atoms, 16 k-points, bands at 1 k-point): 26 s on 4 vCPUs (Intel Xeon).", "HSE06 single point with band energies (34 atoms, 16 k-points, bands at 1 k-point): 58 s on 16 vCPUs (Intel Xeon).", "HSE06 single point (102 atoms, 2 k-points, cell with vacuum): 4.2 min on 16 vCPUs (Intel Xeon).", "Together these used 60 vCPU-hours.", "These runs were for 6 cuts of its faces together."]}}